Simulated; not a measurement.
{"formula": "CaRh2Sb2", "space_group": "C2/m", "property": "Bader charges", "method": {"name": "r²SCAN, with Bader's analysis of the density", "program": "our DFT code", "known_error": "In our tests on over 100 crystals, our DFT code's and VASP's mean charges of an element differed by 0.01 e in the median, and by about 0.3 e at most, in perchlorates, where our DFT code's match a calculation with all the electrons."}, "notes": ["A Bader charge is not an oxidation state: in a salt it's usually smaller, and in an alloy it also counts how the atoms share the space.", "Our own script averages the atoms' charges, and gives any maximum of the density on a bond between two like atoms of a non-metal or metalloid to those atoms.", "Electrons between the atoms, as in an electride, count as an atom's unless the density has a maximum there.", "The values leave out spin–orbit coupling."], "structure": {"cell": {"a": 5.975, "b": 7.161, "c": 5.759, "beta": 116.58}, "sites": [["Ca", "2a", 0, 0, 0], ["Rh", "4h", 0, 0.2114, 0.5], ["Sb", "4i", 0.3884, 0, 0.7089]], "relaxed_in": "r²SCAN", "starting_structure": "a calculated one from the Alexandria database"}, "values": {"mean_charges_e": {"Ca": 1.46, "Rh": -0.75, "Sb": 0.03}, "mean_basin_volumes_Å3": {"Ca": 14.9, "Rh": 22.4, "Sb": 25.2}}, "ground_state": {"method": "r²SCAN", "program": "our DFT code", "energy_above_hull_meV_per_atom": 50, "magnetic_order": "none"}, "run_times": {"this_property": ["Our DFT code, r²SCAN single point with Bader charges (5 atoms, 864 k-points): 55 s on 4 vCPUs (Intel Xeon)."]}}